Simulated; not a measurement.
{"material": "amorphous SiO₂/largely crystalline HfO₂ with an oxide layer of 75% V and 25% Zr", "family": "dipole layers between amorphous silica and largely crystalline hafnia", "design": {"dopant": "Zr", "codopant": "V", "share": 75}, "added_cations_1e14_per_cm2": {"V": 5.44, "Zr": 1.81}, "method": "Learned potentials made this structure. NEP89 quenched the two films, and PET-MAD relaxed them, and then, with every mass set to 25 u, melted the middle of the stack at 5000 K, held it at 3200 K for 4.5 ps, cooled it to 1400 K in 9 ps and then to 100 K, and relaxed it. r²SCAN at 500 eV (PAW, Γ point, dipole correction) then relaxed it for up to 12 steps, towards 0.12 eV/Å. Atoms tagged 0 stayed where the potentials put them, and those tagged 2 moved as one body. The undoped stacks' and crystalline oxides' values were calculated beforehand in the DFT code, with the same PAW files. A threshold shift is the vacuum step of a blank, which is the same stack with a layer of HfO₂, less this stack's.", "check_against_measurements": "This method missed its check: for six elements, differences between mean shifts were 0.32 V off, where 0.25 was allowed and predicting no change gives 0.44. That supports a large change's direction, and not its size. The other quantities are unchecked. No measured shift was compared for V. No measured shift was compared for Zr.", "limits": "There is no silicon channel, gate metal or fixed charge, and the layer was put at the interface by hand. The potentials have no explicit long-range electrostatics. PET-MAD's energies favour large dipoles more than r²SCAN's do, so it probably exaggerates differences between layers. The slab's free faces can set its gap. The melt's height is fixed by an assumed volume for each oxide, which the added thickness mostly repeats.", "note": "This is one small glass. Its step scatters from glass to glass by 0.6 to 1.2 V, depending on the layer, so only the mean of many is a prediction. A state's shares are as the DFT code divides it among the atoms, and another division would give other shares.", "zero_of_the_shifts": "The blank only adds HfO₂ to HfO₂, which should shift nothing, yet its vacuum step lies 0.26 ± 0.05 V from that of the stack with no layer, for an unknown cause. So the zero of these shifts is unsure by about that much, and those from the blank were mostly more negative than the measured ones. This layer's mean shift is negative from the blank and positive from the stack with no layer, so the calculation doesn't show which way it moves a threshold.", "threshold_shift_of_all_cells_V": {"mean": -0.141, "standard_error": 0.065, "cells": 125, "mean_from_the_stack_with_no_layer": 0.126}, "r2SCAN": {"vacuum_step_hafnia_less_silica_eV": -1.445, "slab_gap_eV": 2.201, "highest_filled_state_shares": {"O": 0.96, "Si": 0.0, "Hf": 0.04, "Zr": 0.0, "V": 0.0}, "lowest_empty_state_shares": {"O": 0.26, "Si": 0.0, "Hf": 0.03, "Zr": 0.0, "V": 0.7}, "threshold_shift_V": -0.139, "largest_force_left_eV_per_angstrom": 0.112, "dopants": {"V": {"effective_coordination_number": 4.18, "oxygen_bond_angstrom": 1.744, "share_of_its_oxygens_on_Si": 0.12, "share_of_its_oxygens_on_Hf": 0.67}, "Zr": {"effective_coordination_number": 5.53, "oxygen_bond_angstrom": 2.12, "share_of_its_oxygens_on_Si": 0.0, "share_of_its_oxygens_on_Hf": 0.77}}, "Si_O_Si_bridges": 46, "oxygens_on_one_Si": 4, "O_O_bonds": 0}, "structure_from_the_learned_potentials": {"cell_angstrom": [10.5, 10.5, 30.0], "elements": "O O Si O O O O Si O O O Si O O O Si O Si Si O O O O O O O Si O Si Si O O O Si O O Si O Si O Si O O O O Si O O Si O Si O O O O Si O O Si O O Si Si O O Si Si O Si Si O O O Hf O Hf O Hf Hf Hf Hf Hf O O O O O Hf O O O O O O O Hf O Hf O Hf O Hf O O Hf O Hf O Hf O O O Hf O O O O Hf O O O O O Hf O Hf Hf O O O Hf O Hf O O O O Hf O Hf O O O O Zr O O O O O O O V V O O O O Zr O V V O V O O O V O O O", "tags": "011101100111100111110100110110010101000001100110000011000111101100001101111222121222221211121211222122211122121111222122121211211211111122222121111111111111111111111111111", "positions_angstrom": [[8.967, 6.445, 8.333], [9.998, 10.309, 12.839], [1.249, 3.372, 12.013], [5.06, 6.78, 9.881], [9.405, 0.626, 8.219], [8.037, 5.441, 12.472], [9.145, 4.718, 10.35], [9.169, 3.607, 6.464], [5.308, 5.463, 5.505], [3.728, 4.111, 20.92], [8.728, 7.96, 12.761], [7.721, 6.974, 11.992], [3.717, 7.904, 11.827], [7.286, 8.563, 8.096], [1.901, 3.538, 7.746], [0.781, 0.324, 12.01], [8.412, 0.364, 10.664], [2.014, 4.33, 9.139], [9.594, 10.435, 9.654], [2.863, 9.462, 9.849], [4.008, 9.13, 7.585], [3.592, 4.73, 9.305], [6.119, 5.39, 7.938], [0.86, 5.498, 9.006], [4.458, 0.046, 11.553], [6.902, 0.615, 12.852], [3.455, 10.267, 8.581], [8.331, 2.754, 12.01], [3.297, 9.41, 11.416], [6.698, 5.622, 6.386], [3.082, 10.198, 5.424], [0.454, 0.344, 10.417], [2.336, 0.606, 7.757], [9.295, 9.133, 13.696], [7.866, 4.524, 6.039], [1.13, 1.826, 12.453], [9.377, 0.523, 6.592], [7.292, 7.122, 6.03], [1.704, 3.716, 6.143], [3.676, 7.601, 5.29], [1.979, 0.696, 6.162], [2.015, 9.828, 12.307], [6.168, 7.285, 12.323], [3.804, 6.419, 7.47], [4.608, 0.813, 9.104], [4.045, 3.836, 12.447], [6.359, 1.829, 10.623], [8.884, 2.026, 6.14], [8.414, 7.812, 9.007], [9.402, 3.874, 8.049], [4.685, 5.792, 8.661], [0.396, 0.261, 6.014], [1.508, 3.445, 10.4], [2.476, 4.061, 12.771], [2.661, 4.949, 5.58], [9.754, 5.168, 8.954], [0.123, 4.007, 5.782], [10.433, 4.176, 12.5], [7.566, 1.388, 11.58], [4.573, 5.278, 11.938], [7.83, 7.281, 10.416], [7.172, 8.71, 6.462], [8.951, 4.247, 11.865], [4.096, 2.644, 11.318], [8.358, 9.813, 6.094], [4.127, 9.036, 5.969], [3.829, 6.07, 5.887], [2.122, 2.226, 5.586], [4.854, 6.799, 11.499], [4.834, 1.349, 10.648], [5.762, 9.239, 5.796], [9.604, 8.84, 9.364], [4.3, 5.22, 18.156], [9.716, 1.98, 21.004], [9.508, 3.935, 15.654], [3.885, 9.544, 23.175], [0.384, 5.663, 24.655], [2.132, 1.708, 24.279], [1.824, 7.25, 20.634], [7.381, 4.3, 23.185], [4.97, 5.493, 19.959], [2.134, 6.96, 24.283], [9.123, 5.71, 22.704], [7.385, 8.108, 24.71], [9.121, 0.46, 22.692], [0.383, 8.106, 24.706], [4.648, 7.65, 17.042], [0.383, 4.297, 23.181], [9.391, 0.26, 19.74], [3.378, 5.426, 15.674], [5.87, 2.046, 19.13], [5.636, 8.43, 22.895], [0.576, 9.364, 21.141], [2.132, 5.709, 22.7], [0.91, 7.762, 17.253], [9.026, 0.964, 17.859], [7.38, 2.855, 24.708], [7.382, 9.546, 23.176], [9.13, 3.184, 22.892], [9.211, 8.818, 20.458], [9.132, 8.43, 22.892], [0.382, 9.545, 23.177], [7.377, 0.413, 24.65], [1.126, 1.693, 20.447], [6.822, 8.175, 17.534], [4.26, 2.39, 16.755], [9.129, 1.709, 24.278], [5.631, 3.183, 22.894], [2.251, 10.44, 20.327], [5.634, 5.712, 22.702], [3.94, 9.794, 21.123], [7.328, 9.14, 21.096], [4.71, 4.03, 15.713], [5.468, 9.591, 18.763], [3.884, 0.41, 24.648], [2.134, 3.18, 22.889], [0.383, 2.853, 24.701], [9.721, 6.703, 17.948], [5.63, 0.46, 22.69], [3.883, 8.105, 24.706], [7.481, 1.999, 21.369], [2.133, 8.43, 22.891], [6.19, 7.073, 19.298], [5.634, 6.959, 24.288], [7.401, 10.374, 17.498], [2.415, 1.517, 16.998], [5.631, 1.706, 24.278], [0.214, 3.904, 21.062], [6.711, 4.413, 20.477], [0.375, 0.413, 24.648], [5.462, 8.601, 20.46], [6.14, 1.041, 15.417], [1.942, 3.715, 20.039], [1.827, 3.284, 18.094], [8.229, 7.025, 16.683], [2.254, 8.642, 19.378], [7.38, 5.663, 24.666], [9.132, 6.96, 24.288], [3.88, 2.852, 24.708], [3.883, 4.297, 23.182], [2.13, 0.458, 22.696], [0.763, 5.366, 16.995], [3.883, 5.662, 24.657], [4.007, 7.08, 20.775], [2.902, 6.492, 17.209], [1.59, 0.03, 15.838], [8.769, 2.635, 19.346], [7.75, 2.465, 17.049], [8.722, 4.851, 18.024], [10.307, 7.096, 20.019], [6.151, 8.922, 15.755], [0.125, 1.948, 17.095], [8.096, 4.084, 16.636], [4.239, 8.9, 15.682], [3.938, 10.343, 16.577], [4.79, 3.47, 13.833], [2.991, 0.879, 18.752], [1.986, 5.704, 19.421], [5.572, 0.754, 17.547], [2.747, 8.097, 15.538], [6.414, 10.302, 14.376], [0.684, 9.121, 16.112], [10.465, 8.505, 14.654], [7.102, 2.817, 19.999], [8.142, 9.76, 14.608], [4.758, 9.621, 14.082], [9.935, 9.861, 16.935], [0.634, 3.686, 16.566], [6.584, 4.66, 16.018], [1.811, 3.164, 15.546], [8.558, 8.288, 18.711]]}, "structure_after_r2SCAN": {"cell_angstrom": [10.5, 10.5, 30.0], "elements": "O O Si O O O O Si O O O Si O O O Si O Si Si O O O O O O O Si O Si Si O O O Si O O Si O Si O Si O O O O Si O O Si O Si O O O O Si O O Si O O Si Si O O Si Si O Si Si O O O Hf O Hf O Hf Hf Hf Hf Hf O O O O O Hf O O O O O O O Hf O Hf O Hf O Hf O O Hf O Hf O Hf O O O Hf O O O O Hf O O O O O Hf O Hf Hf O O O Hf O Hf O O O O Hf O Hf O O O O Zr O O O O O O O V V O O O O Zr O V V O V O O O V O O O", "tags": "011101100111100111110100110110010101000001100110000011000111101100001101111222121222221211121211222122211122121111222122121211211211111122222121111111111111111111111111111", "positions_angstrom": [[8.967, 6.445, 8.333], [10.132, 10.175, 12.716], [1.311, 3.352, 12.015], [5.092, 6.751, 9.896], [9.405, 0.626, 8.219], [8.115, 5.433, 12.498], [9.164, 4.719, 10.354], [9.169, 3.607, 6.464], [5.308, 5.463, 5.505], [4.204, 4.005, 20.86], [8.745, 7.924, 12.902], [7.781, 6.966, 12.037], [3.775, 7.866, 11.848], [7.286, 8.563, 8.096], [1.901, 3.538, 7.746], [0.89, 0.294, 11.937], [8.53, 0.368, 10.664], [2.02, 4.334, 9.136], [9.672, 10.414, 9.626], [2.926, 9.429, 9.855], [4.008, 9.13, 7.585], [3.596, 4.733, 9.299], [6.119, 5.39, 7.938], [0.86, 5.498, 9.006], [4.625, -0.041, 11.52], [7.061, 0.578, 12.833], [3.455, 10.267, 8.581], [8.395, 2.754, 12.007], [3.414, 9.378, 11.405], [6.698, 5.622, 6.386], [3.082, 10.198, 5.424], [0.567, 0.298, 10.343], [2.336, 0.606, 7.757], [9.487, 9.095, 13.708], [7.866, 4.524, 6.039], [1.115, 1.805, 12.416], [9.377, 0.523, 6.592], [7.292, 7.122, 6.03], [1.704, 3.716, 6.143], [3.676, 7.601, 5.29], [1.979, 0.696, 6.162], [2.167, 9.881, 12.296], [6.216, 7.228, 12.341], [3.804, 6.419, 7.47], [4.608, 0.813, 9.104], [4.134, 3.777, 12.508], [6.446, 1.787, 10.588], [8.884, 2.026, 6.14], [8.414, 7.812, 9.007], [9.402, 3.874, 8.049], [4.685, 5.792, 8.661], [0.396, 0.261, 6.014], [1.563, 3.442, 10.406], [2.554, 3.966, 12.808], [2.661, 4.949, 5.58], [9.754, 5.168, 8.954], [0.123, 4.007, 5.782], [10.508, 4.188, 12.49], [7.661, 1.384, 11.55], [4.614, 5.224, 11.947], [7.909, 7.33, 10.471], [7.172, 8.71, 6.462], [9.019, 4.246, 11.871], [4.193, 2.576, 11.376], [8.358, 9.813, 6.094], [4.127, 9.036, 5.969], [3.829, 6.07, 5.887], [2.122, 2.226, 5.586], [4.9, 6.744, 11.517], [4.919, 1.307, 10.646], [5.762, 9.239, 5.796], [9.635, 8.826, 9.317], [4.731, 5.052, 17.824], [10.131, 1.956, 20.976], [9.872, 3.756, 15.648], [4.382, 9.501, 23.16], [0.881, 5.62, 24.64], [2.629, 1.664, 24.264], [2.316, 7.199, 20.582], [7.878, 4.257, 23.17], [5.198, 5.435, 19.703], [2.631, 6.917, 24.268], [9.62, 5.667, 22.689], [7.882, 8.065, 24.695], [9.618, 0.416, 22.677], [0.88, 8.062, 24.691], [4.961, 7.591, 16.974], [0.88, 4.254, 23.166], [9.791, 0.179, 19.74], [3.604, 5.41, 15.524], [6.309, 1.892, 19.199], [6.133, 8.386, 22.88], [1.046, 9.29, 21.121], [2.629, 5.666, 22.685], [1.234, 7.639, 17.172], [9.395, 0.84, 17.856], [7.878, 2.812, 24.693], [7.88, 9.503, 23.161], [9.627, 3.14, 22.877], [9.677, 8.721, 20.429], [9.629, 8.387, 22.876], [0.879, 9.502, 23.162], [7.875, 0.37, 24.635], [1.549, 1.613, 20.463], [7.181, 8.127, 17.47], [4.623, 2.336, 16.764], [9.626, 1.666, 24.263], [6.128, 3.14, 22.879], [2.728, 10.378, 20.33], [6.132, 5.669, 22.687], [4.415, 9.709, 21.107], [7.804, 9.032, 21.085], [4.991, 4.043, 15.788], [5.882, 9.519, 18.759], [4.382, 0.367, 24.634], [2.632, 3.137, 22.874], [0.88, 2.81, 24.686], [10.043, 6.632, 17.889], [6.127, 0.417, 22.675], [4.381, 8.061, 24.691], [7.945, 2.214, 21.366], [2.63, 8.387, 22.876], [6.508, 6.992, 19.175], [6.132, 6.916, 24.273], [7.77, 10.262, 17.456], [2.806, 1.443, 17.018], [6.128, 1.663, 24.264], [0.684, 3.874, 21.03], [6.989, 4.425, 20.136], [0.872, 0.369, 24.633], [5.926, 8.498, 20.436], [6.447, 1.002, 15.435], [2.398, 3.59, 20.045], [2.208, 3.185, 18.117], [8.621, 7.047, 16.594], [2.707, 8.612, 19.335], [7.877, 5.62, 24.651], [9.629, 6.917, 24.272], [4.377, 2.809, 24.693], [4.38, 4.253, 23.167], [2.627, 0.414, 22.681], [1.093, 5.22, 17.076], [4.38, 5.619, 24.642], [4.455, 7.019, 20.756], [3.182, 6.456, 17.048], [1.946, -0.027, 15.836], [9.23, 2.583, 19.292], [8.039, 2.341, 17.102], [8.965, 4.808, 17.917], [10.816, 7.02, 19.93], [6.471, 8.813, 15.651], [0.508, 1.838, 17.129], [8.413, 3.932, 16.57], [4.55, 8.866, 15.67], [4.305, 10.279, 16.623], [4.916, 3.458, 13.881], [3.461, 0.868, 18.786], [2.67, 5.641, 19.376], [5.948, 0.709, 17.572], [3.019, 8.088, 15.522], [6.703, 10.282, 14.382], [1.052, 9.048, 16.044], [10.732, 8.511, 14.607], [7.529, 2.84, 19.886], [8.456, 9.866, 14.66], [5.002, 9.618, 14.105], [10.334, 9.749, 16.968], [0.975, 3.559, 16.586], [6.966, 4.524, 15.857], [2.186, 3.08, 15.584], [8.897, 8.147, 18.743]]}, "run_times": ["melt and quench of 2 cells with the learned potential PET-MAD, 64 runs (171 atoms): 2,370 to 6,006 s each on 4 vCPUs (AMD EPYC, Intel Xeon).", "r²SCAN relaxation, 128 runs (171 atoms): 114 to 1,258 s each on 16 vCPUs (AMD EPYC, Intel Xeon).", "HSE06 single point, 3 runs (171 atoms): 1,173 to 1,382 s each on 16 vCPUs (Intel Xeon)."]}